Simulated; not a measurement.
{"formula": "UOs2", "space_group": "P6_3/mmc", "property": "relaxed structure and formation energy", "method": {"name": "r²SCAN", "program": "dft", "known_error": "On compounds of Pa to Cm in our tests, with or without rVV10, it missed over 50 measured formation enthalpies by 0.07 to 0.08 eV per atom and 147 volumes by 2.2% on average. Its competing phases and elements may have used any of our builds. Put on one zero, their energies agreed within 0.13 meV per atom in nine of ten, but about one magnetic run in fifty ended in another state."}, "notes": ["A learned potential took the relaxation's first steps, and DFT finished it. No distortion of lower symmetry was looked for, except any that an order of spins or orbitals brings, so the crystal may be unstable against one.", "The values with spin–orbit coupling rest on a further run, with no atom moved and the spins started along c. All the others leave it out. With Pa to Cm we haven't tested the coupling's effect on the formation energy against measurement, and it can differ much between functionals and between programs.", "The hull is built from a list of measured and predicted phases of these elements, in the same method. Most of those were relaxed by a learned potential and then loosely by DFT, which in a few left the potential's cell as it was.", "In our tests the cohesive energies of 22 transition metals missed by 0.4 eV per atom on average, and a compound carries its elements' errors in proportion.", "In our tests the cohesive energies of Th to Cm missed by up to 1 eV per atom.", "The states at the Fermi level are averaged over about 0.1 eV.", "A label such as Os1 counts that element's sites, in the structure's order.", "The formation energy is relative to α-U and hcp Os.", "A partly filled 5f shell has several states in r²SCAN, and a calculation can end in one that is up to 0.1 eV per atom above the lowest, with another gap and another ranking of the magnetic orders. In our tests, r²SCAN's volumes for metals with moments on uranium ran from 4% too small to 7% too large.", "The moments on uranium are the spins alone, without the orbital moment, which opposes the spin and is usually as large or larger. The real moments on uranium, and their order, may be quite different, and in many such metals they vanish.", "Uranium has no stable isotope, so this crystal is radioactive.", "DFT can miss strong correlation in the 5f bands of uranium, so the real states at the Fermi level may be quite different.", "r²SCAN can give a metal moments that are too large, or that the real one lacks, and can choose the wrong order."], "structure": {"cell": {"a": 5.333, "c": 8.622}, "sites": [["U", "4f", "1/3", "2/3", 0.0694], ["Os", "2a", 0, 0, 0], ["Os", "6h", 0.83, 0.66, 0.25]], "relaxed_in": "r²SCAN", "before_relaxation": {"source": "a calculated one from the Materials Project", "space_group": "P6_3/mmc", "cell": {"a": 5.384, "c": 8.532}, "sites": [["U", "4f", "1/3", "2/3", 0.0758], ["Os", "2a", 0, 0, 0], ["Os", "6h", 0.8297, 0.6594, 0.25]]}}, "values": {"formation_energy_eV_per_atom": -0.155, "energy_above_hull_meV_per_atom": 27, "cohesive_energy_eV_per_atom": 7.39, "band_gap_eV": 0.0, "states_at_fermi_level_per_eV_per_atom": 1.13, "unenhanced_sommerfeld_coefficient_mJ_per_K2_per_mol_of_atoms": 2.67, "density_g_per_cm3": 19.35, "volume_Å3_per_atom": 17.69, "magnetic_order": "ferromagnetic", "kind_of_order_is_decided_in_this_method": true, "net_moment_μB_per_formula_unit": 1.72, "formation_energy_with_spin_orbit_eV_per_atom": -0.235, "band_gap_with_spin_orbit_eV": 0.0, "states_at_fermi_level_with_spin_orbit_per_eV_per_atom": 1.28, "dimensions_of_bonding": 3, "is_polar": false, "nearest_neighbours_Å": {"Os–Os": 2.61, "U–Os": 3.09}, "neighbours": {"U": "12 Os (6 at 3.09 and 6 at 3.14 Å) and 4 U (1 at 3.11 and 3 at 3.30 Å)", "Os1": "6 Os at 2.67 Å and 6 U at 3.14 Å [icosahedron]", "Os2": "6 Os (2 at 2.61, 2 at 2.67 and 2 at 2.72 Å) and 6 U (4 at 3.09 and 2 at 3.14 Å) [icosahedron]"}, "lowest_mixture_of_other_formulas": [{"formula": "UOs3", "space_group": "Pm-3m", "share_of_atoms": 0.8, "formation_energy_eV_per_atom": -0.172, "structure_is_by_analogy": true}, {"formula": "U2Os", "space_group": "C2/m", "share_of_atoms": 0.2, "formation_energy_eV_per_atom": -0.222, "structure_is_by_analogy": true}], "energy_above_that_mixture_meV_per_atom": 27}, "measured": ["Measured on UOs2 (MgCu2 type (C15), Fd-3m): density 19.42 g/cm³ (297 K, X-ray powder diffraction).", "Measured on UOs2 (Fd-3m): volume 17.68 Å³/atom (diffraction)."], "notes_on_the_results": {"notes": ["Another structure of this formula, a measured one (COD 1541227) in space group Fd-3m, lies 16 meV per atom above the crystal.", "The relaxed crystal is itself among the listed phases, one from the Materials Project, and the Materials Project or the COD lists a sample in its space group."]}, "run_times": {"relaxation_and_ground_state": ["r²SCAN single point, 6 runs (12 atoms): from 11 s (320 k-points, light settings) to 33 s (320 k-points, spin-polarised, light settings) on 4 vCPUs (AMD EPYC), summing to 2.3 min.", "r²SCAN single point, 9 runs (spin-polarised): from 10 s (12 atoms, 320 k-points, light settings) to 57 s (48 atoms, 80 k-points, light settings) on 16 vCPUs (AMD EPYC), summing to 4.8 min.", "r²SCAN relaxation, 2 runs (12 atoms, 245 k-points, spin-polarised): 1.9 min (8 steps) and 2.7 min (13 steps) on 16 vCPUs (AMD EPYC).", "r²SCAN single point with band energies (12 atoms, 600 k-points, bands at 112 k-points, spin-polarised): 26 s on 16 vCPUs (AMD EPYC).", "r²SCAN single point with density of states (12 atoms, 144 k-points, 1,152-point k-mesh for the density of states, spin-polarised): 18 s on 16 vCPUs (AMD EPYC).", "r²SCAN+SOC single point with density of states (12 atoms, 144 k-points, 1,152-point k-mesh for the density of states): 51 s on 16 vCPUs (AMD EPYC).", "Together these used 3.1 vCPU-hours."]}}